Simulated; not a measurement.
{"formula": "Ru2TiSn", "space_group": "Fm-3m", "property": "relaxed structure and ground state", "method": {"name": "rVV10", "program": "VASP 6.6.1", "in_general": "The crystal is relaxed with density functional theory in VASP, a plane-wave PAW code, using rVV10, a nonlocal van der Waals functional, with spin. DFT starts from a learned potential's guess (PET-MAD or PET-OMat) where that lies near the starting structure, and from the starting structure too where the guess goes far. A few collinear magnetic orders are tried wherever a moment survives, and the relaxation keeps the starting symmetry unless such an order lowers it. All this is at 0 K, for perfectly ordered crystals, without zero-point energy, spin–orbit coupling or a Hubbard U. VASP gives the energies, forces and stresses, and our own optimiser moves the atoms and the cell, with the stress corrected for the finite cutoff."}, "values": {"volume_Å3_per_atom": 15.9, "density_g_per_cm3": 9.63, "formation_energy_eV_per_atom": -0.517, "band_gap_eV": 0.0, "magnetic_order": "none"}, "structure": {"cell": {"a": 6.336}, "sites": [["Ru", "8c", 0.25, 0.25, 0.25], ["Ti", "4a", 0, 0, 0], ["Sn", "4b", 0.5, 0.5, 0.5]], "relaxed_in": "rVV10", "starting_structure": "a calculated one from the Materials Cloud three-dimensional crystals database, as copied in the data set Massive Atomic Diversity", "before_relaxation": {"space_group": "Fm-3m", "cell": {"a": 6.216}, "sites": [["Ru", "8c", 0.25, 0.25, 0.25], ["Ti", "4a", 0, 0, 0], ["Sn", "4b", 0.5, 0.5, 0.5]]}}, "notes_on_the_results": {"notes": ["Relaxed Ru₂TiSn: space group Fm-3m, 4 atoms in the primitive cell, 15.90 Å³ per atom, 9.63 g/cm³", "Neighbours: Ru has 4 Ti at 2.74 Å, 4 Sn at 2.74 Å and 6 Ru at 3.17 Å. Ti has 8 Ru at 2.74 Å and 6 Sn at 3.17 Å. Sn has 8 Ru at 2.74 Å and 6 Ti at 3.17 Å.", "Formation energy: −0.517 eV per atom, from hcp Ru (space group P6_3/mmc), hcp Ti (space group P6_3/mmc) and grey Sn (space group Fd-3m).", "Magnetism: no moments. No lower state came from starting with parallel spins.", "Band gap (rVV10): none, as the valence and conduction bands overlap, by at least 0.04 eV. The density of states at the Fermi level, averaged over about 0.1 eV, is 0.03 per eV per atom."]}, "run_times": {"this_calculation": ["VASP, rVV10 single point, 3 runs (4 atoms, light settings): from 22 s (4×4×4 k-mesh, spin-polarised) to 56 s (7×7×7 k-mesh, spin-polarised) on 16 vCPUs, summing to 1.7 min.", "The learned potential PET-OMat, finite-difference Hessian to precondition DFT's relaxation, 2 runs (4 atoms): 7 s each on 4 vCPUs (Intel Xeon).", "VASP, rVV10 relaxation, 2 runs (4 atoms, 3 steps): 76 s (7×7×7 k-mesh) and 2.3 min (12×12×12 k-mesh) on 16 vCPUs.", "VASP, rVV10 single point with band energies (4 atoms, 9×9×9 k-mesh, bands at 259 k-points): 99 s on 16 vCPUs (Intel Xeon).", "Together these used 1.8 vCPU-hours."]}}